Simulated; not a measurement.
{"material": "ZrVSi on Si(110)", "family": "metallic compounds on silicon and germanium", "design": {"semiconductor": "Si", "face": "(110)", "contact": "ZrVSi"}, "name": "ZrVSi on Si(110)", "semiconductor": "Si", "semiconductor_face": "(110)", "contact": "ZrVSi", "contact_structure": "relaxed from COD 9008332", "contact_space_group": "P4/nmm", "spin": "none, so any magnetic order is left out", "terminating_element": null, "segregated_element": null, "method": "Periodic cells of alternating semiconductor and contact, each with two interfaces and its own orientation of the contact, which takes the strain. The learned potential PET-MAD chose each cell's endings and arrangement. Our DFT code then relaxed all but the semiconductor's middle in r²SCAN (PAW, 480 eV). A barrier joins r²SCAN's Fermi level to the bulk's HSE06 band edges through the electrostatic potential in that middle, with spin–orbit coupling in the valence edge. It and the interface energy are means of the cell's two interfaces. The interface energy is against the bulk semiconductor and the strained contact, whose strain energy is the learned potential's, at the chemical potentials given, and against the pure element for any added atoms. A relaxation has settled once its forces are under 0.12 eV/Å and the next step promises under 0.03 eV, or once they are under 0.35 eV/Å and two steps have gained under 0.03 eV.", "check_against_measurements": {"summary": "This method failed its comparison with measurements on such contacts. Against published barriers of 12 compound contacts on Si and Ge, half of them sputtered nitrides and most with one reading, it was 0.30 eV off (root mean square). The difference between two contacts was 0.36 eV off, which is worse than the 0.26 eV of predicting none, and had the right sign in only 7 of 18 pairs that differ by 0.2 eV or more. Three of the nitrides, including the worst miss, had an amorphous layer at the interface, which the calculation lacks, but it fails without them too. SiGe and interface energies are unchecked. So these values are this method's, and aren't known to be a real contact's.", "properties": {}}, "notes": ["every interface is clean and at 0 K; the search lets the outer 3 to 4 Å of each crystal mix, which for a reactive metal can take up most or all of the contact, as that may be only 11 Å thick", "the search is short and can miss the lowest arrangement, and the barriers have no image lowering or band bending", "the k-mesh is shifted to leave out the zone's centre, so states at a band's very edge aren't sampled; a negative barrier means that the Fermi level lies in the band, and its size is rough", "VASP supplied the band edges' small steps from the k-mesh to the true extrema, and the spin–orbit shift"], "caution": "Some of these results are doubtful; see the notes after them.", "electron_barrier_eV": 0.29, "hole_barrier_eV": 0.83, "hse06_band_gap_eV": 1.12, "interface_energy_J_per_m2": 0.82, "values_are": "means over the cells", "cells_without_a_result": 0, "barrier_standard_error_eV": 0.1, "barrier_standard_error_is": "from the 0.14 eV by which such a contact's cells usually scatter", "chemical_potentials_against_the_elements_eV": {"Si": 0.0, "Zr": -1.22, "V": -1.22}, "cells": [{"contact_face": "(001)", "contact_strains_percent": [4.6, -1.4], "area_angstrom2": 83.7, "formula": "Si140V24Zr38", "electron_barrier_eV": 0.27, "hole_barrier_eV": 0.85, "interface_energy_J_per_m2": 0.81, "k_mesh": [4, 4, 1], "largest_force_eV_per_angstrom": 0.094, "relaxation_settled": true, "thickest_mixed_layer_angstrom": 0.7, "contact_atoms": 98, "contact_atoms_over_3.6_angstrom_from_the_semiconductors": 72, "structure_from_the_learned_potential": {"lattice_angstrom": [[7.693, 0.0, 0.0], [0.0, 10.879, 0.0], [2.481, -4.572, 44.779]], "species": ["Zr", "Zr", "Zr", "Zr", "Zr", "Zr", "Zr", "Zr", "Zr", "Zr", "Zr", "Zr", "Si", "Si", "Si", "Si", "Si", "Si", "Si", "Si", "Si", "Si", "Si", "Si", "Si", "Si", "Si", "Si", "Si", "Si", "Si", "Si", "Si", "Si", "Si", "Si", "Si", "Si", "Si", "Si", "Si", "Si", "Si", "Si", "Si", "Si", "Si", "Si", "Si", "Si", "Si", "Si", "Si", "Si", "Si", "Si", "Si", "Si", "Si", "Si", "Si", "Si", "Si", "Si", "Si", "Si", "Si", "Si", "Si", "Si", "Si", "Si", "Si", "Si", "Si", "Si", "Si", "Si", "Si", "Si", "Si", "Si", "Si", "Si", "Si", "Si", "Si", "Si", "Si", "Si", "Si", "Si", "Si", "Si", "Si", "Si", "Si", "Si", "Si", "Si", "Si", "Si", "Si", "Si", "Si", "Si", "Si", "Si", "Si", "Si", "Si", "Si", "Si", "Si", "Si", "Si", "Zr", "Zr", "Si", "Si", "Si", "Si", "Si", "Si", "Si", "Si", "Si", "Si", "Si", "Si", "Zr", "Zr", "Zr", "Zr", "Zr", "Zr", "Zr", "Zr", "Zr", "Zr", "Zr", "Zr", "Si", "Si", "Si", "Si", "Si", "Si", "V", "V", "V", "V", "V", "V", "V", "V", "V", "V", "V", "V", "Si", "Si", "Si", "Si", "Si", "Si", "Zr", "Zr", "Zr", "Zr", "Zr", "Zr", "Zr", "Zr", "Zr", "Zr", "Zr", "Zr", "Si", "Si", "Si", "Si", "Si", "Si", "V", "V", "V", "V", "V", "V", "V", "V", "V", "V", "V", "V", "Si", "Si", "Si", "Si", "Si", "Si"], "cartesian_positions_angstrom": [[2.868, 2.425, -16.164], [6.714, 2.425, -16.164], [2.884, 9.643, -16.165], [6.73, 9.643, -16.165], [6.725, 6.033, -16.065], [2.878, 6.033, -16.065], [0.955, 4.238, -14.047], [4.802, 4.238, -14.047], [4.805, 7.834, -14.04], [0.959, 7.834, -14.04], [4.786, 0.596, -13.956], [0.939, 0.596, -13.956], [6.704, 9.701, -13.505], [2.857, 9.701, -13.505], [6.727, 2.387, -13.487], [2.881, 2.387, -13.487], [2.886, 6.037, -13.2], [6.732, 6.037, -13.2], [2.244, 7.986, -11.567], [6.09, 7.986, -11.567], [4.139, 9.446, -11.541], [0.292, 9.446, -11.541], [3.572, 4.255, -11.524], [7.419, 4.255, -11.524], [1.689, 2.832, -11.502], [5.536, 2.832, -11.502], [3.847, 10.876, -9.675], [5.737, 1.358, -9.669], [1.89, 1.358, -9.669], [7.694, 10.876, -9.675], [1.965, 6.798, -9.548], [5.811, 6.798, -9.548], [3.876, 5.475, -9.541], [0.029, 5.475, -9.541], [5.792, 2.697, -7.71], [1.945, 2.697, -7.71], [3.835, 9.553, -7.707], [7.681, 9.553, -7.707], [5.761, 8.2, -7.677], [1.914, 8.2, -7.677], [3.871, 4.054, -7.68], [0.024, 4.054, -7.68], [5.772, 6.804, -5.772], [5.776, 1.359, -5.77], [1.925, 6.804, -5.772], [1.93, 1.359, -5.77], [0.004, 0.01, -5.767], [0.003, 5.439, -5.77], [3.85, 0.01, -5.767], [3.849, 5.439, -5.77], [0.0, 9.519, -3.846], [0.0, 4.08, -3.846], [3.846, 9.519, -3.846], [3.846, 4.08, -3.846], [1.923, 2.72, -3.846], [1.923, 8.159, -3.846], [5.77, 2.72, -3.846], [5.77, 8.159, -3.846], [1.923, 1.36, -1.923], [1.923, 6.8, -1.923], [5.77, 1.36, -1.923], [5.77, 6.8, -1.923], [3.846, 5.44, -1.923], [3.846, 0.0, -1.923], [0.0, 5.44, -1.923], [0.0, 0.0, -1.923], [3.846, 4.08, 0.0], [3.846, 9.519, 0.0], [0.0, 4.08, 0.0], [0.0, 9.519, 0.0], [5.77, 8.159, 0.0], [5.77, 2.72, 0.0], [1.923, 8.159, 0.0], [1.923, 2.72, 0.0], [5.77, 6.8, 1.923], [5.77, 1.36, 1.923], [1.923, 6.8, 1.923], [1.923, 1.36, 1.923], [0.0, 0.0, 1.923], [0.0, 5.44, 1.923], [3.846, 0.0, 1.923], [3.846, 5.44, 1.923], [0.0, 9.519, 3.846], [0.0, 4.08, 3.846], [3.846, 9.519, 3.846], [3.846, 4.08, 3.846], [1.923, 2.72, 3.846], [1.923, 8.159, 3.846], [5.77, 2.72, 3.846], [5.77, 8.159, 3.846], [1.919, 1.386, 5.774], [1.923, 6.762, 5.752], [5.766, 1.386, 5.774], [5.769, 6.762, 5.752], [3.847, 5.412, 5.8], [3.84, 0.027, 5.752], [0.0, 5.412, 5.8], [-0.007, 0.027, 5.752], [7.672, 9.452, 7.598], [3.826, 9.452, 7.598], [5.779, 2.738, 7.708], [1.932, 2.738, 7.708], [1.902, 8.121, 7.663], [5.748, 8.121, 7.663], [0.008, 4.09, 7.778], [3.854, 4.09, 7.778], [3.9, 10.765, 9.493], [0.053, 10.765, 9.493], [5.767, 1.314, 9.561], [1.92, 1.314, 9.561], [1.907, 6.86, 9.648], [5.754, 6.86, 9.648], [7.669, 5.533, 9.681], [3.822, 5.533, 9.681], [0.277, 9.532, 11.543], [4.124, 9.532, 11.543], [3.712, 1.573, 11.585], [7.558, 1.574, 11.585], [6.093, 8.165, 11.572], [2.247, 8.165, 11.572], [7.505, 4.806, 11.954], [3.659, 4.806, 11.954], [1.734, 3.354, 12.221], [5.58, 3.354, 12.221], [3.377, 6.92, 13.492], [7.224, 6.92, 13.492], [7.308, 10.577, 13.571], [3.462, 10.577, 13.571], [3.477, 3.208, 13.909], [7.324, 3.208, 13.909], [1.48, 8.697, 14.281], [5.326, 8.697, 14.281], [1.486, 5.117, 14.328], [5.332, 5.117, 14.328], [1.566, 1.456, 14.378], [5.413, 1.456, 14.378], [3.421, 6.907, 16.343], [7.267, 6.907, 16.343], [3.443, 10.503, 16.396], [7.29, 10.503, 16.396], [3.438, 3.277, 16.526], [7.285, 3.277, 16.526], [5.362, 1.434, 17.207], [5.354, 8.697, 17.137], [5.35, 5.113, 17.186], [1.516, 1.434, 17.207], [1.508, 8.697, 17.137], [1.504, 5.113, 17.186], [3.433, 1.432, 18.944], [3.429, 8.699, 18.9], [3.428, 5.12, 18.931], [7.279, 1.432, 18.944], [7.275, 8.699, 18.9], [7.274, 5.12, 18.931], [5.356, 3.285, 18.988], [5.355, 10.479, 18.973], [5.353, 6.925, 18.97], [1.509, 3.285, 18.988], [1.508, 10.479, 18.973], [1.507, 6.925, 18.97], [3.434, 3.275, 20.712], [3.434, 10.507, 20.714], [3.433, 6.907, 20.718], [7.281, 3.275, 20.712], [7.28, 10.507, 20.714], [7.28, 6.907, 20.718], [5.358, 1.453, 21.501], [5.357, 8.709, 21.512], [5.358, 5.092, 21.507], [1.512, 1.453, 21.501], [1.511, 8.709, 21.512], [1.511, 5.092, 21.507], [3.434, 3.273, 23.57], [3.434, 10.526, 23.573], [3.433, 6.9, 23.578], [7.28, 3.273, 23.57], [7.28, 10.526, 23.573], [7.28, 6.9, 23.578], [5.356, 1.46, 24.357], [5.356, 8.715, 24.369], [5.355, 5.083, 24.368], [1.509, 1.46, 24.357], [1.509, 8.715, 24.369], [1.509, 5.083, 24.368], [3.43, 1.461, 26.095], [3.43, 8.72, 26.104], [3.429, 5.079, 26.103], [7.276, 1.461, 26.095], [7.276, 8.72, 26.104], [7.275, 5.079, 26.103], [5.356, 3.259, 26.151], [5.354, 10.541, 26.152], [5.354, 6.899, 26.154], [1.509, 3.259, 26.151], [1.507, 10.541, 26.152], [1.507, 6.899, 26.154], [3.439, 3.255, 27.902], [3.43, 10.544, 27.9], [3.432, 6.899, 27.922], [7.286, 3.255, 27.902], [7.276, 10.544, 27.9], [7.278, 6.899, 27.922]]}, "structure_relaxed_in_r2scan": {"lattice_angstrom": [[7.693, 0.0, 0.0], [0.0, 10.879, 0.0], [2.513, -4.542, 44.782]], "species": ["Zr", "Zr", "Zr", "Zr", "Zr", "Zr", "Zr", "Zr", "Zr", "Zr", "Zr", "Zr", "Si", "Si", "Si", "Si", "Si", "Si", "Si", "Si", "Si", "Si", "Si", "Si", "Si", "Si", "Si", "Si", "Si", "Si", "Si", "Si", "Si", "Si", "Si", "Si", "Si", "Si", "Si", "Si", "Si", "Si", "Si", "Si", "Si", "Si", "Si", "Si", "Si", "Si", "Si", "Si", "Si", "Si", "Si", "Si", "Si", "Si", "Si", "Si", "Si", "Si", "Si", "Si", "Si", "Si", "Si", "Si", "Si", "Si", "Si", "Si", "Si", "Si", "Si", "Si", "Si", "Si", "Si", "Si", "Si", "Si", "Si", "Si", "Si", "Si", "Si", "Si", "Si", "Si", "Si", "Si", "Si", "Si", "Si", "Si", "Si", "Si", "Si", "Si", "Si", "Si", "Si", "Si", "Si", "Si", "Si", "Si", "Si", "Si", "Si", "Si", "Si", "Si", "Si", "Si", "Zr", "Zr", "Si", "Si", "Si", "Si", "Si", "Si", "Si", "Si", "Si", "Si", "Si", "Si", "Zr", "Zr", "Zr", "Zr", "Zr", "Zr", "Zr", "Zr", "Zr", "Zr", "Zr", "Zr", "Si", "Si", "Si", "Si", "Si", "Si", "V", "V", "V", "V", "V", "V", "V", "V", "V", "V", "V", "V", "Si", "Si", "Si", "Si", "Si", "Si", "Zr", "Zr", "Zr", "Zr", "Zr", "Zr", "Zr", "Zr", "Zr", "Zr", "Zr", "Zr", "Si", "Si", "Si", "Si", "Si", "Si", "V", "V", "V", "V", "V", "V", "V", "V", "V", "V", "V", "V", "Si", "Si", "Si", "Si", "Si", "Si"], "cartesian_positions_angstrom": [[2.826, 2.402, -16.187], [6.673, 2.402, -16.187], [2.85, 9.605, -16.178], [6.697, 9.605, -16.178], [6.69, 6.005, -16.001], [2.844, 6.005, -16.001], [0.919, 4.176, -14.075], [4.765, 4.176, -14.075], [4.756, 7.823, -14.044], [0.909, 7.823, -14.044], [4.735, 0.567, -14.019], [0.889, 0.567, -14.019], [6.648, 9.691, -13.513], [2.802, 9.691, -13.513], [6.686, 2.349, -13.489], [2.839, 2.349, -13.489], [2.844, 5.994, -13.154], [6.691, 5.994, -13.154], [2.289, 7.908, -11.604], [6.135, 7.908, -11.604], [4.136, 9.394, -11.574], [0.29, 9.394, -11.574], [3.567, 4.335, -11.492], [7.413, 4.335, -11.492], [1.722, 2.924, -11.494], [5.569, 2.924, -11.494], [3.852, 10.867, -9.712], [5.727, 1.373, -9.706], [1.88, 1.373, -9.706], [7.698, 10.867, -9.712], [2.01, 6.817, -9.53], [5.856, 6.817, -9.53], [3.925, 5.491, -9.502], [0.079, 5.491, -9.502], [5.802, 2.685, -7.718], [1.955, 2.685, -7.718], [3.847, 9.573, -7.714], [7.693, 9.573, -7.714], [5.776, 8.224, -7.677], [1.93, 8.224, -7.677], [3.881, 4.043, -7.673], [0.035, 4.043, -7.673], [5.773, 6.811, -5.78], [5.786, 1.362, -5.771], [1.926, 6.811, -5.78], [1.939, 1.362, -5.771], [0.014, 0.014, -5.768], [0.006, 5.437, -5.772], [3.86, 0.014, -5.768], [3.853, 5.437, -5.772], [0.0, 9.519, -3.846], [0.0, 4.08, -3.846], [3.846, 9.519, -3.846], [3.846, 4.08, -3.846], [1.923, 2.72, -3.846], [1.923, 8.159, -3.846], [5.77, 2.72, -3.846], [5.77, 8.159, -3.846], [1.923, 1.36, -1.923], [1.923, 6.8, -1.923], [5.77, 1.36, -1.923], [5.77, 6.8, -1.923], [3.846, 5.44, -1.923], [3.846, 0.0, -1.923], [0.0, 5.44, -1.923], [0.0, 0.0, -1.923], [3.846, 4.08, 0.0], [3.846, 9.519, 0.0], [0.0, 4.08, 0.0], [0.0, 9.519, 0.0], [5.77, 8.159, 0.0], [5.77, 2.72, 0.0], [1.923, 8.159, 0.0], [1.923, 2.72, 0.0], [5.77, 6.8, 1.923], [5.77, 1.36, 1.923], [1.923, 6.8, 1.923], [1.923, 1.36, 1.923], [0.0, 0.0, 1.923], [0.0, 5.44, 1.923], [3.846, 0.0, 1.923], [3.846, 5.44, 1.923], [0.0, 9.519, 3.846], [0.0, 4.08, 3.846], [3.846, 9.519, 3.846], [3.846, 4.08, 3.846], [1.923, 2.72, 3.846], [1.923, 8.159, 3.846], [5.77, 2.72, 3.846], [5.77, 8.159, 3.846], [1.922, 1.38, 5.772], [1.928, 6.761, 5.755], [5.768, 1.38, 5.772], [5.774, 6.761, 5.755], [3.853, 5.407, 5.805], [3.843, 0.016, 5.764], [0.007, 5.407, 5.805], [-0.003, 0.016, 5.764], [7.677, 9.436, 7.614], [3.831, 9.436, 7.614], [5.794, 2.728, 7.698], [1.948, 2.728, 7.698], [1.905, 8.106, 7.672], [5.752, 8.106, 7.672], [0.019, 4.082, 7.782], [3.865, 4.082, 7.782], [3.94, 10.786, 9.483], [0.094, 10.786, 9.483], [5.797, 1.309, 9.527], [1.951, 1.309, 9.527], [1.896, 6.835, 9.651], [5.742, 6.835, 9.651], [7.654, 5.488, 9.708], [3.808, 5.488, 9.708], [0.285, 9.536, 11.562], [4.132, 9.536, 11.562], [3.73, 1.642, 11.589], [7.576, 1.642, 11.589], [6.133, 8.151, 11.561], [2.287, 8.151, 11.561], [7.475, 4.795, 12.003], [3.628, 4.795, 12.003], [1.741, 3.347, 12.27], [5.587, 3.347, 12.27], [3.37, 6.938, 13.441], [7.216, 6.938, 13.441], [7.305, 10.64, 13.562], [3.459, 10.64, 13.562], [3.473, 3.237, 13.922], [7.319, 3.237, 13.922], [1.473, 8.736, 14.297], [5.319, 8.736, 14.297], [1.458, 5.127, 14.315], [5.305, 5.127, 14.315], [1.557, 1.493, 14.403], [5.403, 1.493, 14.403], [3.411, 6.924, 16.292], [7.258, 6.924, 16.292], [3.439, 10.503, 16.385], [7.285, 10.503, 16.385], [3.44, 3.297, 16.539], [7.287, 3.297, 16.539], [5.36, 1.435, 17.237], [5.348, 8.702, 17.152], [5.349, 5.142, 17.198], [1.514, 1.435, 17.237], [1.502, 8.702, 17.152], [1.503, 5.142, 17.198], [3.433, 1.434, 18.937], [3.429, 8.706, 18.896], [3.428, 5.133, 18.926], [7.279, 1.434, 18.937], [7.275, 8.706, 18.896], [7.275, 5.133, 18.926], [5.354, 3.3, 18.975], [5.352, 10.479, 18.978], [5.352, 6.934, 18.968], [1.508, 3.3, 18.975], [1.505, 10.479, 18.978], [1.505, 6.934, 18.968], [3.432, 3.283, 20.692], [3.428, 10.515, 20.703], [3.427, 6.916, 20.704], [7.278, 3.283, 20.692], [7.274, 10.515, 20.703], [7.274, 6.916, 20.704], [5.353, 1.459, 21.512], [5.351, 8.715, 21.529], [5.354, 5.098, 21.52], [1.506, 1.459, 21.512], [1.505, 8.715, 21.529], [1.508, 5.098, 21.52], [3.43, 3.276, 23.551], [3.43, 10.529, 23.554], [3.43, 6.904, 23.557], [7.277, 3.276, 23.551], [7.276, 10.529, 23.554], [7.276, 6.904, 23.557], [5.354, 1.466, 24.367], [5.352, 8.722, 24.386], [5.355, 5.081, 24.38], [1.508, 1.466, 24.367], [1.505, 8.722, 24.386], [1.508, 5.081, 24.38], [3.431, 1.467, 26.093], [3.425, 8.731, 26.105], [3.435, 5.067, 26.104], [7.278, 1.467, 26.093], [7.271, 8.731, 26.105], [7.281, 5.067, 26.104], [5.357, 3.257, 26.167], [5.35, 10.552, 26.161], [5.351, 6.897, 26.151], [1.51, 3.257, 26.167], [1.504, 10.552, 26.161], [1.505, 6.897, 26.151], [3.44, 3.24, 27.893], [3.424, 10.564, 27.882], [3.427, 6.899, 27.884], [7.286, 3.24, 27.893], [7.27, 10.564, 27.882], [7.273, 6.899, 27.884]]}}, {"contact_face": "(001)", "contact_strains_percent": [4.6, -1.4], "area_angstrom2": 83.7, "formula": "Si139V24Zr40", "electron_barrier_eV": 0.3, "hole_barrier_eV": 0.82, "interface_energy_J_per_m2": 0.83, "rough_electron_barriers_at_the_semiconductors_upper_and_lower_faces_from_the_field_in_its_middle_eV": [0.24, 0.36], "k_mesh": [6, 2, 1], "largest_force_eV_per_angstrom": 0.057, "relaxation_settled": true, "thickest_mixed_layer_angstrom": 2.2, "contact_atoms": 99, "contact_atoms_over_3.6_angstrom_from_the_semiconductors": 71, "structure_from_the_learned_potential": {"lattice_angstrom": [[0.0, 5.44, 0.0], [-15.386, 0.0, 0.0], [2.527, 1.076, 44.999]], "species": ["Zr", "Zr", "Zr", "Zr", "Zr", "Zr", "Zr", "Zr", "Zr", "Zr", "Zr", "Zr", "Si", "Si", "Si", "Si", "Si", "Si", "Si", "Zr", "Si", "Zr", "Si", "Si", "Si", "Si", "Si", "Si", "Si", "Si", "Si", "Si", "Si", "Si", "Si", "Si", "Si", "Si", "Si", "Si", "Si", "Si", "Si", "Si", "Si", "Si", "Si", "Si", "Si", "Si", "Si", "Si", "Si", "Si", "Si", "Si", "Si", "Si", "Si", "Si", "Si", "Si", "Si", "Si", "Si", "Si", "Si", "Si", "Si", "Si", "Si", "Si", "Si", "Si", "Si", "Si", "Si", "Si", "Si", "Si", "Si", "Si", "Si", "Si", "Si", "Si", "Si", "Si", "Si", "Si", "Si", "Si", "Si", "Si", "Si", "Si", "Si", "Si", "Si", "Si", "Si", "Si", "Si", "Si", "Si", "Si", "Si", "Si", "Si", "Si", "Si", "Si", "Si", "Si", "Si", "Si", "Zr", "Zr", "Si", "Si", "Si", "Si", "Si", "Si", "Si", "Si", "Si", "Si", "Si", "Si", "Si", "Zr", "Zr", "Zr", "Zr", "Zr", "Zr", "Zr", "Zr", "Zr", "Zr", "Zr", "Zr", "Si", "Si", "Si", "Si", "Si", "Si", "V", "V", "V", "V", "V", "V", "V", "V", "V", "V", "V", "V", "Si", "Si", "Si", "Si", "Si", "Si", "Zr", "Zr", "Zr", "Zr", "Zr", "Zr", "Zr", "Zr", "Zr", "Zr", "Zr", "Zr", "Si", "Si", "Si", "Si", "Si", "Si", "V", "V", "V", "V", "V", "V", "V", "V", "V", "V", "V", "V", "Si", "Si", "Si", "Si", "Si", "Si"], "cartesian_positions_angstrom": [[-9.697, 4.471, -16.733], [-4.56, 4.412, -16.588], [-7.129, 1.686, -16.614], [-14.833, 4.551, -16.534], [-12.272, 1.847, -16.552], [-2.0, 1.767, -16.514], [-7.133, 4.348, -14.606], [-14.785, 1.961, -14.463], [-4.588, 1.646, -14.474], [-9.704, 1.817, -14.49], [-12.226, 4.616, -14.423], [-1.996, 4.358, -14.344], [-9.672, 4.54, -14.174], [-4.596, 4.403, -13.852], [-14.806, 4.771, -13.799], [-7.148, 1.522, -13.812], [-1.993, 1.588, -13.733], [-12.248, 1.854, -13.728], [-7.83, 3.19, -12.213], [-9.256, 5.463, -11.797], [-13.388, 2.636, -11.707], [-6.088, 5.302, -11.725], [-15.339, 3.978, -11.67], [-1.845, 2.616, -11.652], [-5.563, 2.521, -11.674], [-3.707, 4.021, -11.636], [-11.713, 4.271, -11.578], [-9.998, 2.642, -11.558], [-15.343, 5.399, -9.735], [-13.453, 1.364, -9.696], [-1.89, 1.312, -9.695], [-3.826, 5.421, -9.658], [-11.545, 0.023, -9.549], [-5.713, 1.408, -9.527], [-7.695, 0.074, -9.51], [-9.648, 1.447, -9.49], [-1.899, 2.686, -7.749], [-13.483, 2.704, -7.741], [0.002, 4.082, -7.758], [-3.799, 4.077, -7.717], [-7.686, 4.1, -7.657], [-11.573, 4.077, -7.662], [-5.743, 2.771, -7.646], [-9.627, 2.785, -7.603], [-13.48, 1.368, -5.788], [-9.622, 1.346, -5.747], [-5.75, 1.354, -5.763], [-1.905, 1.362, -5.787], [-11.563, 0.01, -5.758], [-7.684, 0.014, -5.747], [-3.822, -0.001, -5.783], [0.001, -0.017, -5.799], [-11.539, 4.08, -3.846], [-7.693, 4.08, -3.846], [-3.846, 4.08, -3.846], [0.0, 4.08, -3.846], [-9.616, 2.72, -3.846], [-5.77, 2.72, -3.846], [-1.923, 2.72, -3.846], [-13.462, 2.72, -3.846], [-9.616, 1.36, -1.923], [-5.77, 1.36, -1.923], [-1.923, 1.36, -1.923], [-13.462, 1.36, -1.923], [-7.693, 0.0, -1.923], [-3.846, 0.0, -1.923], [0.0, 0.0, -1.923], [-11.539, 0.0, -1.923], [-7.693, 4.08, 0.0], [-3.846, 4.08, 0.0], [0.0, 4.08, 0.0], [-11.539, 4.08, 0.0], [-5.77, 2.72, 0.0], [-1.923, 2.72, 0.0], [-13.462, 2.72, 0.0], [-9.616, 2.72, 0.0], [-5.77, 1.36, 1.923], [-1.923, 1.36, 1.923], [-13.462, 1.36, 1.923], [-9.616, 1.36, 1.923], [-3.846, 0.0, 1.923], [0.0, 0.0, 1.923], [-11.539, 0.0, 1.923], [-7.693, 0.0, 1.923], [-3.846, 4.08, 3.846], [0.0, 4.08, 3.846], [-11.539, 4.08, 3.846], [-7.693, 4.08, 3.846], [-1.923, 2.72, 3.846], [-13.462, 2.72, 3.846], [-9.616, 2.72, 3.846], [-5.77, 2.72, 3.846], [-1.939, 1.36, 5.773], [-13.472, 1.352, 5.78], [-9.623, 1.337, 5.755], [-5.753, 1.375, 5.801], [-0.012, 0.013, 5.741], [-11.554, -0.014, 5.775], [-7.683, 0.006, 5.768], [-3.848, -0.003, 5.784], [-0.04, 4.08, 7.631], [-7.715, 4.055, 7.671], [-11.553, 4.038, 7.686], [-5.733, 2.793, 7.728], [-9.633, 2.685, 7.673], [-13.504, 2.728, 7.71], [-1.925, 2.7, 7.71], [-3.786, 4.144, 7.764], [-7.692, 5.422, 9.564], [-9.662, 1.279, 9.565], [-0.149, 5.343, 9.59], [-11.613, 5.378, 9.606], [-13.563, 1.284, 9.607], [-5.754, 1.379, 9.628], [-3.735, 0.094, 9.716], [-1.811, 1.526, 9.758], [-5.733, 4.234, 11.25], [-13.793, 4.129, 11.256], [-1.032, 3.197, 11.368], [-9.692, 2.514, 11.501], [-8.322, 4.342, 11.754], [-11.16, 4.266, 11.778], [-3.099, 4.331, 11.886], [-5.843, 1.561, 11.975], [-13.633, 1.442, 11.972], [-9.744, 0.209, 13.259], [-14.935, 0.078, 13.375], [-4.526, 0.213, 13.383], [-7.193, 2.818, 13.394], [-12.323, 2.759, 13.406], [-2.079, 2.779, 13.508], [-14.933, 2.835, 14.008], [-4.59, 2.928, 14.054], [-7.175, 0.077, 14.03], [-12.3, 5.477, 14.047], [-9.75, 2.791, 14.163], [-2.044, 0.128, 14.212], [-9.734, 0.093, 16.119], [-7.169, 2.836, 16.148], [-4.605, 0.147, 16.16], [-12.306, 2.814, 16.154], [-14.853, 0.117, 16.176], [-2.041, 2.859, 16.232], [-2.041, 0.127, 16.979], [-14.859, 2.835, 16.935], [-7.175, 0.112, 16.918], [-4.614, 2.861, 16.94], [-12.294, 0.094, 16.925], [-9.737, 2.814, 16.945], [-3.337, 1.494, 18.719], [-0.751, 4.194, 18.721], [-8.456, 1.46, 18.697], [-5.9, 4.21, 18.699], [-13.577, 1.465, 18.7], [-11.019, 4.183, 18.7], [-3.332, 4.205, 18.722], [-0.751, 1.484, 18.723], [-8.458, 4.192, 18.692], [-5.897, 1.48, 18.694], [-13.579, 4.191, 18.704], [-11.023, 1.456, 18.7], [-4.612, 0.118, 20.465], [-2.04, 2.835, 20.475], [-9.738, 0.11, 20.46], [-7.176, 2.834, 20.453], [-14.858, 0.113, 20.474], [-12.3, 2.831, 20.464], [-2.04, 0.111, 21.273], [-14.86, 2.834, 21.279], [-7.176, 0.116, 21.258], [-4.61, 2.833, 21.261], [-12.298, 0.119, 21.274], [-9.738, 2.838, 21.262], [-4.601, 0.087, 23.321], [-2.03, 2.805, 23.332], [-9.745, 0.147, 23.326], [-7.176, 2.836, 23.316], [-14.857, 0.114, 23.341], [-12.305, 2.866, 23.337], [-2.03, 0.076, 24.133], [-14.858, 2.832, 24.153], [-7.177, 0.116, 24.113], [-4.599, 2.798, 24.102], [-12.303, 0.156, 24.149], [-9.748, 2.876, 24.121], [-3.307, 1.432, 25.869], [-0.746, 4.167, 25.92], [-8.478, 1.506, 25.857], [-5.889, 4.152, 25.834], [-13.583, 1.504, 25.934], [-11.029, 4.254, 25.904], [-3.301, 4.116, 25.867], [-0.744, 1.435, 25.904], [-8.482, 4.228, 25.874], [-5.882, 1.457, 25.854], [-13.586, 4.227, 25.914], [-11.036, 1.555, 25.904], [-4.586, 0.047, 27.59], [-2.028, 2.772, 27.679], [-9.759, 0.189, 27.674], [-7.181, 2.832, 27.619], [-14.858, 0.111, 27.725], [-12.304, 2.903, 27.711]]}, "structure_relaxed_in_r2scan": {"lattice_angstrom": [[0.0, 5.44, 0.0], [-15.386, 0.0, 0.0], [2.643, 1.073, 45.052]], "species": ["Zr", "Zr", "Zr", "Zr", "Zr", "Zr", "Zr", "Zr", "Zr", "Zr", "Zr", "Zr", "Si", "Si", "Si", "Si", "Si", "Si", "Si", "Zr", "Si", "Zr", "Si", "Si", "Si", "Si", "Si", "Si", "Si", "Si", "Si", "Si", "Si", "Si", "Si", "Si", "Si", "Si", "Si", "Si", "Si", "Si", "Si", "Si", "Si", "Si", "Si", "Si", "Si", "Si", "Si", "Si", "Si", "Si", "Si", "Si", "Si", "Si", "Si", "Si", "Si", "Si", "Si", "Si", "Si", "Si", "Si", "Si", "Si", "Si", "Si", "Si", "Si", "Si", "Si", "Si", "Si", "Si", "Si", "Si", "Si", "Si", "Si", "Si", "Si", "Si", "Si", "Si", "Si", "Si", "Si", "Si", "Si", "Si", "Si", "Si", "Si", "Si", "Si", "Si", "Si", "Si", "Si", "Si", "Si", "Si", "Si", "Si", "Si", "Si", "Si", "Si", "Si", "Si", "Si", "Si", "Zr", "Zr", "Si", "Si", "Si", "Si", "Si", "Si", "Si", "Si", "Si", "Si", "Si", "Si", "Si", "Zr", "Zr", "Zr", "Zr", "Zr", "Zr", "Zr", "Zr", "Zr", "Zr", "Zr", "Zr", "Si", "Si", "Si", "Si", "Si", "Si", "V", "V", "V", "V", "V", "V", "V", "V", "V", "V", "V", "V", "Si", "Si", "Si", "Si", "Si", "Si", "Zr", "Zr", "Zr", "Zr", "Zr", "Zr", "Zr", "Zr", "Zr", "Zr", "Zr", "Zr", "Si", "Si", "Si", "Si", "Si", "Si", "V", "V", "V", "V", "V", "V", "V", "V", "V", "V", "V", "V", "Si", "Si", "Si", "Si", "Si", "Si"], "cartesian_positions_angstrom": [[-9.823, 4.464, -16.751], [-4.666, 4.445, -16.6], [-7.258, 1.694, -16.618], [-14.958, 4.558, -16.563], [-12.403, 1.839, -16.586], [-2.117, 1.796, -16.56], [-7.241, 4.387, -14.579], [-14.914, 1.912, -14.576], [-4.692, 1.674, -14.498], [-9.876, 1.727, -14.569], [-12.337, 4.625, -14.503], [-2.094, 4.434, -14.515], [-9.788, 4.436, -14.161], [-4.671, 4.408, -13.837], [-14.895, 4.711, -13.805], [-7.312, 1.585, -13.823], [-2.105, 1.656, -13.75], [-12.384, 1.878, -13.733], [-7.615, 3.195, -12.119], [-9.274, 5.382, -11.806], [-13.354, 2.571, -11.633], [-6.055, 5.437, -11.747], [-15.27, 3.956, -11.639], [-1.825, 2.664, -11.662], [-5.384, 2.593, -11.563], [-3.65, 4.142, -11.629], [-11.698, 4.19, -11.6], [-9.891, 2.606, -11.693], [-15.322, 5.391, -9.72], [-13.395, 1.302, -9.652], [-1.864, 1.346, -9.69], [-3.794, 5.456, -9.618], [-11.486, -0.042, -9.57], [-5.681, 1.426, -9.47], [-7.664, 0.078, -9.536], [-9.621, 1.439, -9.538], [-1.873, 2.692, -7.738], [-13.45, 2.699, -7.736], [0.026, 4.077, -7.749], [-3.776, 4.08, -7.71], [-7.675, 4.11, -7.679], [-11.536, 4.068, -7.659], [-5.732, 2.792, -7.615], [-9.601, 2.767, -7.635], [-13.465, 1.368, -5.785], [-9.609, 1.35, -5.759], [-5.742, 1.355, -5.756], [-1.892, 1.363, -5.784], [-11.546, 0.006, -5.759], [-7.676, 0.011, -5.752], [-3.809, 0.002, -5.779], [0.016, -0.018, -5.795], [-11.539, 4.08, -3.846], [-7.693, 4.08, -3.846], [-3.846, 4.08, -3.846], [0.0, 4.08, -3.846], [-9.616, 2.72, -3.846], [-5.77, 2.72, -3.846], [-1.923, 2.72, -3.846], [-13.462, 2.72, -3.846], [-9.616, 1.36, -1.923], [-5.77, 1.36, -1.923], [-1.923, 1.36, -1.923], [-13.462, 1.36, -1.923], [-7.693, 0.0, -1.923], [-3.846, 0.0, -1.923], [0.0, 0.0, -1.923], [-11.539, 0.0, -1.923], [-7.693, 4.08, 0.0], [-3.846, 4.08, 0.0], [0.0, 4.08, 0.0], [-11.539, 4.08, 0.0], [-5.77, 2.72, 0.0], [-1.923, 2.72, 0.0], [-13.462, 2.72, 0.0], [-9.616, 2.72, 0.0], [-5.77, 1.36, 1.923], [-1.923, 1.36, 1.923], [-13.462, 1.36, 1.923], [-9.616, 1.36, 1.923], [-3.846, 0.0, 1.923], [0.0, 0.0, 1.923], [-11.539, 0.0, 1.923], [-7.693, 0.0, 1.923], [-3.846, 4.08, 3.846], [0.0, 4.08, 3.846], [-11.539, 4.08, 3.846], [-7.693, 4.08, 3.846], [-1.923, 2.72, 3.846], [-13.462, 2.72, 3.846], [-9.616, 2.72, 3.846], [-5.77, 2.72, 3.846], [-1.937, 1.35, 5.766], [-13.469, 1.348, 5.778], [-9.617, 1.335, 5.76], [-5.75, 1.363, 5.799], [-0.01, 0.004, 5.739], [-11.547, -0.012, 5.765], [-7.68, -0.006, 5.771], [-3.842, -0.018, 5.782], [-0.038, 4.071, 7.633], [-7.702, 4.04, 7.68], [-11.55, 4.039, 7.668], [-5.72, 2.761, 7.737], [-9.629, 2.684, 7.68], [-13.497, 2.732, 7.698], [-1.914, 2.674, 7.704], [-3.774, 4.114, 7.757], [-7.726, 5.41, 9.562], [-9.687, 1.298, 9.577], [-0.135, 5.337, 9.576], [-11.641, 5.377, 9.572], [-13.578, 1.292, 9.607], [-5.781, 1.351, 9.658], [-3.734, 0.027, 9.716], [-1.823, 1.492, 9.755], [-5.77, 4.35, 11.282], [-13.795, 4.125, 11.273], [-1.046, 3.191, 11.354], [-9.752, 2.507, 11.55], [-8.396, 4.354, 11.766], [-11.125, 4.35, 11.765], [-3.088, 4.379, 11.934], [-5.836, 1.637, 11.981], [-13.595, 1.447, 11.976], [-9.751, 0.228, 13.287], [-14.941, 0.112, 13.356], [-4.52, 0.282, 13.375], [-7.199, 2.878, 13.39], [-12.309, 2.81, 13.386], [-2.082, 2.852, 13.502], [-14.919, 2.877, 14.0], [-4.606, 2.999, 14.072], [-7.172, 0.128, 14.024], [-12.322, 5.508, 14.057], [-9.74, 2.83, 14.202], [-2.039, 0.204, 14.218], [-9.731, 0.145, 16.143], [-7.171, 2.881, 16.161], [-4.594, 0.155, 16.157], [-12.299, 2.852, 16.147], [-14.861, 0.13, 16.179], [-2.039, 2.871, 16.226], [-2.041, 0.135, 17.002], [-14.853, 2.853, 16.955], [-7.163, 0.149, 16.944], [-4.615, 2.873, 16.964], [-12.3, 0.131, 16.946], [-9.736, 2.86, 16.984], [-3.34, 1.496, 18.718], [-0.747, 4.195, 18.723], [-8.45, 1.493, 18.698], [-5.897, 4.223, 18.71], [-13.579, 1.49, 18.706], [-11.019, 4.225, 18.711], [-3.325, 4.206, 18.723], [-0.75, 1.491, 18.712], [-8.451, 4.226, 18.709], [-5.892, 1.503, 18.711], [-13.574, 4.21, 18.708], [-11.025, 1.496, 18.698], [-4.609, 0.124, 20.46], [-2.041, 2.836, 20.466], [-9.738, 0.15, 20.459], [-7.175, 2.855, 20.457], [-14.861, 0.131, 20.463], [-12.301, 2.858, 20.459], [-2.04, 0.111, 21.292], [-14.862, 2.85, 21.293], [-7.173, 0.133, 21.28], [-4.608, 2.836, 21.281], [-12.301, 0.143, 21.289], [-9.739, 2.872, 21.283], [-4.605, 0.087, 23.322], [-2.037, 2.819, 23.33], [-9.744, 0.16, 23.323], [-7.177, 2.839, 23.318], [-14.86, 0.132, 23.33], [-12.307, 2.886, 23.327], [-2.036, 0.091, 24.155], [-14.865, 2.851, 24.163], [-7.174, 0.116, 24.142], [-4.603, 2.798, 24.135], [-12.305, 0.171, 24.156], [-9.746, 2.884, 24.144], [-3.311, 1.438, 25.897], [-0.754, 4.183, 25.93], [-8.48, 1.501, 25.87], [-5.88, 4.148, 25.869], [-13.587, 1.523, 25.923], [-11.031, 4.267, 25.902], [-3.309, 4.133, 25.888], [-0.753, 1.458, 25.91], [-8.474, 4.23, 25.895], [-5.882, 1.444, 25.881], [-13.585, 4.245, 25.908], [-11.036, 1.556, 25.907], [-4.584, 0.056, 27.611], [-2.037, 2.796, 27.682], [-9.769, 0.186, 27.66], [-7.187, 2.82, 27.621], [-14.856, 0.138, 27.688], [-12.312, 2.908, 27.679]]}}], "notes_on_the_results": {"notes": ["the chemical potentials given are in the middle of the range that the two crystals allow; the search could add or remove atoms at those, as if from a reservoir, and the interface energy includes what that gained; had the two crystals been their only source, with pure elements left over, the same cells would give about 2.6 J/m², or less if those elements reacted in turn", "in 1 of its 2 cells the two crystals have mixed, so the interface isn't abrupt: the barrier there is that of the mixed layer found, and not of the contact's own crystal and face, and the interface energy includes the heat of that reaction, as far as this thin cell and short search let it go"]}, "run_times": ["structure search with the learned potential PET-MAD, 4 runs (181 to 203 atoms): 918 to 1,004 s each on 16 vCPUs (AMD EPYC, Intel Xeon).", "r²SCAN relaxation in our DFT code, 2 runs (202 to 203 atoms): 165 to 426 s each on 16 vCPUs (AMD EPYC).", "r²SCAN single point in our DFT code (202 atoms): 375 s on 60 vCPUs (AMD EPYC).", "r²SCAN single point in our DFT code (203 atoms): 257 s on 16 vCPUs (Intel Xeon)."]}